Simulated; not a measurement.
{"formula": "LuPd3", "space_group": "Pm-3m", "property": "the formation energy and the cohesive energy", "method": {"name": "the RPA on formation and cohesion, starting from the crystal as relaxed in r²SCAN", "program": "VASP 6.6.1", "as_run": ["VASP calculated the energy by the RPA, with exact exchange, on r²SCAN's orbitals, for the structure that r²SCAN relaxed, and moved no atom."], "by_quantity": ["formation energy, cohesive energy: RPA"], "in_general": "Exact exchange plus correlation in the random-phase approximation (RPA), on r²SCAN's orbitals, for the relaxed crystal, its elements and most free atoms, without vibrations. It takes metals and magnets. In our tests it missed 41 measured formation enthalpies by 0.05 eV per atom on average, and r²SCAN by 0.07. Twelve light insulators' cohesive energies were 0.1 to 0.4 eV per atom below the measurements in Goldzak et al. (2022). VASP gives the exchange and correlation energies. In a second check, our DFT code repeats them for the crystal and most elements, but no free atom. Our own scripts combine and extrapolate runs with several cutoffs, k-meshes, boxes and frozen cores.", "caveats": ["The error is judged from the changes with the k-mesh and from tests against a second program. The cohesive energy's error also has an allowance for the free atoms, which is largest, and partly a guess, for an open d shell. Both errors leave out the RPA's own error.", "The RPA's orbitals, r²SCAN's and not PBEsol's, were chosen here partly because they matched measured energies and volumes slightly better, in tests that may have included this crystal."]}, "notes": ["VASP calculated the energy by the RPA, with exact exchange, on r²SCAN's orbitals, for the structure that r²SCAN relaxed, and moved no atom.", "The error is judged from the changes with the k-mesh and from tests against a second program. The cohesive energy's error also has an allowance for the free atoms, which is largest, and partly a guess, for an open d shell. Both errors leave out the RPA's own error. The calculations went as far as 125 k-points for LuPd₃."], "caution": "Some of these results are doubtful; see the notes after them.", "values": {"formation_energy_by_the_RPA_in_eV_per_atom": -0.92, "cohesive_energy_by_the_RPA_in_eV_per_atom": 4.61}, "structure": {"cell": {"a": 4.049}, "sites": [["Lu", "1a", 0, 0, 0], ["Pd", "3c", 0, 0.5, 0.5]], "relaxed_in": "r²SCAN", "starting_structure": "a measured one from the Crystallography Open Database"}, "notes_on_the_results": {"notes": ["Formation energy by the RPA: −0.92 ± 0.11 eV per atom, from hcp Lu (space group P6_3/mmc) and fcc Pd (space group Fm-3m), whose energies were found beforehand. VASP has no atomic dataset made for the empty states of Lu, and the error has a rough allowance for that. In our tests VASP's RPA bound LuS 0.27 eV per atom more weakly than is measured, where r²SCAN missed by 0.09, and it bound LuN and LuH₂ 0.13 and 0.08 more weakly than our DFT code's did. Solid Lu and Pd are as r²SCAN+rVV10 relaxed them.", "r²SCAN itself gives a formation energy of −0.918 eV per atom. From the RPA's forms of the elements, without the false moments that it gives metallic Lu and Pd, it would give about −0.93.", "Cohesive energy by the RPA: 4.61 ± 0.15 eV per atom, from free atoms, without zero-point motion. For comparison, it gives 4.1 ± 0.5 for hcp Lu and 3.57 for fcc Pd, in eV per atom.", "r²SCAN itself gives a cohesive energy of 5.08 eV per atom. All of these leave out spin–orbit coupling, which lowers a free atom of Lu, whose shell is open. That alone would make a measured cohesive energy lower."], "on_the_method": {"caveats": ["VASP has no atomic dataset made for the empty states of Lu, and the error has a rough allowance for that. In our tests VASP's RPA bound LuS 0.27 eV per atom more weakly than is measured, where r²SCAN missed by 0.09, and it bound LuN and LuH₂ 0.13 and 0.08 more weakly than our DFT code's did."], "uncertainty_of_the_calculation": {"formation energy": "0.11 eV per atom", "cohesive energy": "0.15 eV per atom"}}}, "run_times": {"this_calculation": ["Choice of k-meshes: 1 s on 4 vCPUs (AMD EPYC).", "VASP, r²SCAN ground state (4 atoms, 18×18×18 k-mesh): 3.3 min on 16 vCPUs (AMD EPYC).", "VASP, RPA@r²SCAN total energy with its ground state (4 atoms, 3×3×3 k-mesh, 540 eV cutoff, all bands, 360 eV response cutoff): 11 min on 32 vCPUs (AMD EPYC).", "VASP, RPA@r²SCAN total energy at reduced cutoffs with its ground state, 2 runs (4 atoms, 400 eV cutoff, bands to 215 eV, 146 eV response cutoff): 91 s (3×3×3 k-mesh) and 7.6 min (4×4×4 k-mesh) on 16 vCPUs.", "VASP, RPA@r²SCAN total energy at reduced cutoffs with its ground state (4 atoms, 5×5×5 k-mesh, 400 eV cutoff, bands to 215 eV, 146 eV response cutoff): 11 min on 32 vCPUs (Intel Xeon).", "Together these used 15 vCPU-hours."]}}